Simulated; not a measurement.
{"formula": "C11H21N2O5P", "space_group": "P2_1", "property": "relaxed structure and formation energy", "method": {"name": "r²SCAN+rVV10", "program": "dft", "known_error": "On molecular and organic crystals with hydrogen in our tests, none with a Hubbard U, it put 14 formation energies 0.1 eV per atom below their measured enthalpies, and made volumes 5% too small, on average. Its competing phases and elements may have used any of our builds. Put on one zero, their energies agreed within 0.13 meV per atom in nine of ten, but about one magnetic run in fifty ended in another state."}, "notes": ["The hull is built from a list of measured and predicted phases of these elements, in the same method. Most of those were relaxed by a learned potential and then loosely by DFT, which in a few left the potential's cell as it was.", "The formation energy leaves out zero-point energy, which matters with so much hydrogen, and in our tests those of compounds rich in N–H bonds lay 0.06 to 0.19 eV per atom below their measured enthalpies.", "The cohesive energy is relative to free atoms, and not to free molecules.", "An organic compound can lie far above the hull and still keep, since its bonds change only over high barriers.", "The groups are judged by their atoms' distances, and leave out bonds to metals.", "A label such as C1 counts that element's sites, in the structure's order.", "The formation energy is relative to graphite, H₂ molecules, black P (measured enthalpies usually start from red P or else from white P, which lies higher), O₂ molecules and N₂ molecules.", "Our list of phases has no other structure of this formula, so none was compared.", "In a crystal of molecules, the gap in r²SCAN+rVV10 was typically 35 to 45% narrower than by G₀W₀ in our tests."], "values": {"formation_energy_eV_per_atom": -0.404, "energy_above_hull_meV_per_atom": 195, "cohesive_energy_eV_per_atom": 4.43, "band_gap_eV": 4.36, "gap_is_direct": false, "least_direct_gap_eV": 4.39, "density_g_per_cm3": 1.45, "volume_Å3_per_atom": 8.37, "magnetic_order": "none", "covalent_groups_of_non_metals_per_formula_unit": {"C11H21N2O5P": 1}, "dimensions_of_bonding": 0, "is_polar": true, "nearest_neighbours_Å": {"H–N": 1.03, "C–H": 1.09, "C–O": 1.22, "C–N": 1.29, "P–O": 1.48, "C–C": 1.49}, "neighbours": {"C1": "1 N at 1.29 Å and 2 C at 1.49 and 1.51 Å", "C2": "2 H at 1.10 Å (108° apart), 1 C at 1.51 Å and 1 P at 1.81 Å (C–C–P 114°)", "C3, C6 and C9": "2 H at 1.09 to 1.10 Å (109 to 110° apart), 1 O at 1.45 to 1.47 Å and 1 C at 1.51 to 1.52 Å (O–C–C 111 to 112°)", "C4, C5, C8 and C11": "3 H at 1.09 to 1.10 Å and 1 C at 1.49 to 1.53 Å", "C7": "4 C (2 at 1.52 and 2 at 1.53 Å)", "C10": "2 O at 1.22 and 1.34 Å and 1 N at 1.37 Å", "H1, H2, H3, H4, H5, H6, H7, H8, H9, H10, H11, H12, H14, H15, H16, H17, H18, H19, H20 and H21": "1 C at 1.09 to 1.10 Å", "H13": "1 N at 1.03 Å, facing 1 O at 1.84 Å (N–H···O 159°)", "P": "3 O (1 at 1.48, 1 at 1.57 and 1 at 1.58 Å) and 1 C at 1.81 Å", "O1 and O2": "1 C at 1.47 Å and 1 P at 1.57 to 1.58 Å (C–O–P 119 to 120°)", "O3": "1 P at 1.48 Å", "O4": "1 C at 1.22 Å", "O5": "2 C at 1.34 and 1.45 Å (116° apart)", "N1": "1 C at 1.29 Å and 1 N at 1.37 Å (C–N–N 117°)", "N2": "1 H at 1.03 Å, 1 C at 1.37 Å and 1 N at 1.37 Å (C–N–N 118°)"}, "lowest_mixture_of_other_formulas": [{"formula": "(NH4)2HPO4", "space_group": "P2_1/c", "share_of_atoms": 0.4, "formation_energy_eV_per_atom": -1.097, "structure_is_from": "the Materials Project"}, {"formula": "CH4", "space_group": "I-43m", "share_of_atoms": 0.312, "formation_energy_eV_per_atom": -0.258, "structure_is_from": "the Materials Project"}, {"formula": "C", "share_of_atoms": 0.212}, {"formula": "H2O", "space_group": "R-3", "share_of_atoms": 0.075, "formation_energy_eV_per_atom": -1.067, "structure_is_from": "the Materials Project"}], "energy_above_that_mixture_meV_per_atom": 195}, "structure": {"cell": {"a": 7.011, "b": 10.585, "c": 9.097, "beta": 97.5}, "sites": [["C", "2a", 0.017, 0, 0.0265], ["C", "2a", 0.0585, 0.119, 0.1156], ["C", "2a", 0.1256, 0.8059, 0.6329], ["C", "2a", 0.1747, 0.4911, 0.0657], ["C", "2a", 0.2359, 0.6948, 0.4147], ["C", "2a", 0.2527, 0.2535, 0.7883], ["C", "2a", 0.2854, 0.7283, 0.5786], ["C", "2a", 0.2887, 0.1164, 0.7552], ["C", "2a", 0.3151, 0.6083, 0.6711], ["C", "2a", 0.4449, 0.8263, 0.0944], ["C", "2a", 0.4702, 0.8063, 0.6042], ["H", "2a", 0.044, 0.6932, 0.9249], ["H", "2a", 0.095, 0.8902, 0.5653], ["H", "2a", 0.1077, 0.6355, 0.3957], ["H", "2a", 0.1633, 0.8322, 0.7495], ["H", "2a", 0.1482, 0.2956, 0.7035], ["H", "2a", 0.2043, 0.1528, 0.1046], ["H", "2a", 0.1879, 0.4041, 0.1302], ["H", "2a", 0.1968, 0.5723, 0.1404], ["H", "2a", 0.1566, 0.063, 0.7606], ["H", "2a", 0.2108, 0.7806, 0.3485], ["H", "2a", 0.2029, 0.2655, 0.8961], ["H", "2a", 0.2901, 0.4956, -0.0045], ["H", "2a", 0.3128, 0.9587, 0.2109], ["H", "2a", 0.3551, 0.6431, 0.3769], ["H", "2a", 0.3277, 0.1048, 0.6438], ["H", "2a", 0.3616, 0.6306, 0.7875], ["H", "2a", 0.4, 0.076, 0.8366], ["H", "2a", 0.4192, 0.546, 0.6296], ["H", "2a", 0.4504, 0.895, 0.543], ["H", "2a", 0.4114, 0.2551, 0.4351], ["H", "2a", 0.5086, 0.8271, 0.7221], ["P", "2a", 0.0576, 0.0991, 0.3126], ["O", "2a", 0.0558, 0.2354, 0.3819], ["O", "2a", 0.1373, 0.5341, 0.6615], ["O", "2a", 0.2255, 0.0244, 0.3777], ["O", "2a", 0.4494, 0.7568, 0.9884], ["O", "2a", 0.4222, 0.3309, 0.7849], ["N", "2a", 0.1353, 0.9081, 0.0197], ["N", "2a", 0.3084, 0.9161, 0.1092]], "relaxed_in": "r²SCAN+rVV10", "before_relaxation": {"source": "a measured one from the Crystallography Open Database", "space_group": "P2_1", "cell": {"a": 7.235, "b": 10.823, "c": 9.545, "beta": 98.78}, "sites": [["C", "2a", 0.0134, 0, 0.0279], ["C", "2a", 0.0543, 0.1144, 0.1198], ["C", "2a", 0.1215, 0.7951, 0.6331], ["C", "2a", 0.174, 0.4947, 0.0685], ["C", "2a", 0.2287, 0.6807, 0.4293], ["C", "2a", 0.276, 0.2478, 0.7996], ["C", "2a", 0.2789, 0.7187, 0.5855], ["C", "2a", 0.3058, 0.1178, 0.758], ["C", "2a", 0.3132, 0.6047, 0.6801], ["C", "2a", 0.4263, 0.8257, 0.09], ["C", "2a", 0.4577, 0.7983, 0.6073], ["H", "2a", 0.0368, 0.6775, 0.9143], ["H", "2a", 0.0997, 0.8683, 0.5743], ["H", "2a", 0.117, 0.6315, 0.4174], ["H", "2a", 0.159, 0.8216, 0.7303], ["H", "2a", 0.1703, 0.2819, 0.7368], ["H", "2a", 0.1766, 0.1456, 0.108], ["H", "2a", 0.1777, 0.4234, 0.1287], ["H", "2a", 0.1901, 0.568, 0.1258], ["H", "2a", 0.1938, 0.0709, 0.7613], ["H", "2a", 0.2082, 0.7534, 0.3713], ["H", "2a", 0.246, 0.2492, 0.8952], ["H", "2a", 0.2727, 0.4894, 0.012], ["H", "2a", 0.3022, 0.9443, 0.1941], ["H", "2a", 0.3295, 0.6335, 0.4015], ["H", "2a", 0.3358, 0.1159, 0.6634], ["H", "2a", 0.3556, 0.6304, 0.777], ["H", "2a", 0.4069, 0.0825, 0.8223], ["H", "2a", 0.411, 0.5548, 0.6494], ["H", "2a", 0.4372, 0.872, 0.5512], ["H", "2a", 0.4409, 0.2522, 0.4213], ["H", "2a", 0.4883, 0.8201, 0.7056], ["P", "2a", 0.0499, 0.0907, 0.3069], ["O", "2a", 0.0527, 0.223, 0.3772], ["O", "2a", 0.1425, 0.5298, 0.6751], ["O", "2a", 0.2095, 0.0141, 0.3704], ["O", "2a", 0.4282, 0.763, 0.9862], ["O", "2a", 0.4406, 0.3249, 0.7936], ["N", "2a", 0.1249, 0.9088, 0.0193], ["N", "2a", 0.2948, 0.9124, 0.1106]]}}, "measured": ["Measured at an unlisted temperature: a = 7.235 Å, b = 10.823 Å, c = 9.545 Å and β = 98.78° (Arfaoui et al., Acta Crystallographica C, 2010; COD 2017691). The relaxed volume is 9.4% smaller. In the measured cell, the relaxed fractional coordinates put every atom but H within 0.20 Å of its measured place, and every H within 0.35 Å. A measured place of H is often rough, above all where it was found with X-rays, which hardly see H and put it too near the atom that it is bonded to."], "notes_on_the_results": {"notes": ["DFT reaches this structure both by itself and after a learned potential has taken the relaxation's first steps. No distortion of lower symmetry was looked for, except any that an order of spins or orbitals brings, so the crystal may be unstable against one.", "Its volume ends 9% smaller than in the measured structure from which it began. The calculation leaves out thermal and zero-point expansion.", "The strongest bonds, judged by their lengths, form separate C₁₁H₂₁PO₅N₂ groups, and the shortest contact between those is H–H at 2.24 Å. Between atoms other than H it is O–O at 3.05 Å.", "No moments survive from a start with parallel spins.", "The band gap is indirect, from the zone-boundary point k = (0.5, 0, 0) to the zone-boundary point k = (0, 0.5, 0.5). The least direct gap lies at a point near k = (0.08, 0, −0.51). Here k is in the reciprocal axes of the conventional cell."]}, "run_times": {"relaxation_and_ground_state": ["The learned potential PET-MAD, first guess at the structure, which DFT may not use (80 atoms): 96 s on 4 vCPUs (AMD EPYC).", "r²SCAN+rVV10 single point, 2 runs (80 atoms, 16 k-points, spin-polarised): 17 to 21 s each on 16 vCPUs (AMD EPYC).", "r²SCAN+rVV10 relaxation, 3 runs (80 atoms): from 28 s (12 k-points, 13 steps) to 68 s (60 k-points, 2 steps) on 16 vCPUs, summing to 2.6 min.", "r²SCAN+rVV10 single point with band energies, 3 runs (80 atoms, 20 k-points): from 22 s (bands at 20 k-points) to 46 s (bands at 70 k-points) on 16 vCPUs (AMD EPYC), summing to 1.9 min.", "Together these used 89 vCPU-minutes."]}}